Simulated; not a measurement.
{"film": "amorphous GeSe", "guest": "Rb", "method": "Plane-wave PAW DFT in our DFT code, at Γ, in fixed periodic cells with one added atom of the guest. Many starts were proposed by a learned potential, and r²SCAN found every structure here, with a cutoff of 330 eV, coarse grids and a held total spin. Energies are single points at those structures, with a free spin and the program's search for lower electronic states, in r²SCAN, r²SCAN+rVV10 and PBEsol at 570 eV, and in HSE06 and DD-PBE0 at 510 eV. (The cutoffs are smooth, and the program's warnings quote their upper ends, 10% higher.) Another method may prefer another site, spin or path than r²SCAN's. DD-PBE0 is PBE0 with 1/ε∞ of exact exchange, here 0.11. A full shell with a wide gap was tested for a magnetic state only in r²SCAN. There is no spin–orbit coupling, and no thermal or zero-point term. A cell's highest filled and lowest empty Kohn–Sham levels are given where they lie at the guest, shifted for its images, which can put them outside the gap.", "cells": "The film is modelled by 6 periodic cells, with no surface, which were chosen from 10 for a low energy and a wide gap. First a learned NEP potential quenched them from the melt at a median rate of about 0.5 K/ps under 0.3 GPa, and the learned PET-MAD-S 1.6 annealed those. r²SCAN, in an earlier build of our DFT code, then aged each by keeping whichever of over 100 local disturbances lowered it, and r²SCAN+rVV10 relaxed it to zero stress. This record uses 2 of them.", "check_against_measurements": "We found no measured energy of solution or charge level to check these against. In As₂Se₃, cells with Cu, Ag or Au are stablest at −1 at mid-gap, while tracers of all three drift as about +1 in the real glass. In HSE06, +1 lies under 0.1 eV higher (4% of the gap or less). The guest's Bader charge is nearly the same at both, so the glass holds the two further electrons. Ten ions' bonds in silica, two silicate glasses and As₂Se₃ were a mean of 3.7% from those in X-ray absorption, and mostly too long, which missed our mark of 3%. The measured ions have compensating charges nearby, which these lack, and six are in a glass of another composition.", "known_errors": "Cells scatter by a median 0.14 eV, and in 10 trials another seed's first search moved the stablest energy by a mean of 0.15 eV (each about 6% of a typical one), and at worst by 0.65 eV. In cells four times as large, 9 energies at charge +1 moved by a mean of 0.02 eV (about 1%), 16 at +2 by 0.10 eV (2%), and 10 at higher charges by 0.25 eV (5%), and at worst by 0.53 eV. About a tenth of charged sites have a potential that is centred away from the guest, and can be further off. VASP's r²SCAN, at the same structures, differed from 21 energies of solution by a mean of 0.04 eV (1.5%). A search twice as hard found a site over 0.1 eV lower for 16 of 81 charges, and ended that much higher for 3. Real films have rarer and deeper sites, and other defects, than a few small cells do, and their density may differ.", "film_alone": {"atoms_in_a_cell": {"Ge": 52, "Se": 52}, "density_g_per_cm3": 4.72, "r²SCAN_permittivity_at_Γ_as_a_median_of_three_cells": {"static": 15.19, "optical": 8.98}, "gap_at_Γ_eV": {"r²SCAN": 0.98, "r²SCAN+rVV10": 0.97, "PBEsol": 0.78, "HSE06": 1.33, "DD-PBE0": 1.3}}, "definitions": "An energy of solution is that of moving one atom from its own crystal (bcc Rb, relaxed in each semilocal method on a dense mesh), or from the vacuum, to the lowest site found in a cell. Any electrons go to or from the middle of that method's gap. A real contact sets another Fermi level, and each eV higher adds the charge × 1 eV, so a negative energy needn't mean that the metal dissolves. A charge is the whole cell's, and needn't be the guest's oxidation state. Its images are corrected by Kumagai and Oba's scheme. Charges from 0 to +1 were tried. A learned potential relaxed over 100 starts in a cell, in its voids and its bonds, and at each charge r²SCAN relaxed the lowest few and some others. The guest replaces no atom, so a slow reaction with the film could end lower. A charge has values only if r²SCAN leaves no loose electron, hole or spin in the film in at least half of the cells, though the film's own bonds may take up or give a pair of electrons. A level under 0 or over the gap lies in a band. Two of the film's atoms count as bonded up to 0.33 Å over their covalent radii's sum, unless both are Si, Ge, B or P and they share two or more N, O or C neighbours. A bond is listed as broken or made only if their distance also changes by over 0.5 Å, and a metal's contacts with metals, Si or Ge aren't listed.", "stablest_charge_at_mid-gap": {"r²SCAN": "+1", "r²SCAN+rVV10": "+1", "PBEsol": "+1", "HSE06": "+1", "DD-PBE0": "+1"}, "its_mean_energy_of_solution_eV": {"from_its_crystal": {"r²SCAN": -2.12, "r²SCAN+rVV10": -2.36, "PBEsol": -2.14}, "from_the_free_atom": {"r²SCAN": -2.86, "r²SCAN+rVV10": -3.18, "PBEsol": -2.98, "HSE06": -2.63, "DD-PBE0": -2.6}}, "references'_moments_μB": {"the_free_atom": 1.0}, "methods_agree_on": {"the_sign_from_its_crystal": true, "the_sign_from_the_free_atom": true}, "by_charge": {"+1": {"mean_from_its_crystal_eV": {"r²SCAN": -2.12, "r²SCAN+rVV10": -2.36, "PBEsol": -2.14}, "mean_from_the_free_atom_eV": {"r²SCAN": -2.86, "r²SCAN+rVV10": -3.18, "PBEsol": -2.98, "HSE06": -2.63, "DD-PBE0": -2.6}, "r²SCAN_lowest_sites": {"cell 1": {"from_its_crystal_eV": -2.31, "charge_correction_in_that_eV": 0.13, "film's_bonds_changed": "none", "neighbours_Å": "Se 3.55, Se 3.56, Se 3.60, Se 3.63, Se 3.74, Ge 3.82, Se 3.93, Ge 3.94", "guest's_Bader_charge_e": 0.84, "cell's_moment_μB": 0, "atoms_within_3.6_Å_of_the_guest_xyz": "Se 2.69 0.42 -2.27; Se 0.75 3.48 -0.17"}, "cell 2": {"from_its_crystal_eV": -1.92, "charge_correction_in_that_eV": 0.16, "film's_bonds_changed": {"broken": {"Ge–Ge": 2, "Ge–Se": 1}, "made": {"Ge–Se": 4}}, "neighbours_Å": "Se 3.25, Se 3.27, Ge 3.36, Se 3.37, Se 3.51, Se 3.54, Se 3.59, Se 3.61, Ge 3.74", "guest's_Bader_charge_e": 0.8, "cell's_moment_μB": 0, "atoms_within_3.6_Å_of_the_guest_xyz": "Se -0.23 -1.64 -2.80; Se 1.35 2.54 1.57; Ge -0.58 -3.28 0.40; Se -2.16 2.58 -0.12; Se 0.32 1.82 -2.98; Se 3.32 -1.19 -0.25; Se -2.46 -0.65 2.54"}}}}, "charges_with_no_value": {"0": "In r²SCAN a hole lies in the film, or in a new bond between its anions, in most or all of the cells."}, "run_times": ["the guest's starting places, by geometry alone, 2 runs: 8 to 18 s each on 4 vCPUs (AMD EPYC 9755).", "relaxations with a learned potential, and not DFT, 8 runs (105 atoms): 2 to 19 s each on one shared H100.", "relaxations at each charge, in r²SCAN at the searches' cutoff, in our DFT code, 2 runs (105 atoms): 49 to 61 s each on one H100.", "single points in r²SCAN, then r²SCAN+rVV10, then PBEsol, with the search for lower states, in our DFT code, 4 runs (104 to 105 atoms): 242 to 589 s each on 8 vCPUs (AMD EPYC, AMD EPYC 9755).", "single points in HSE06, then DD-PBE0, with the search for lower states, in our DFT code, 2 runs (104 atoms): 42 to 49 s each on one H200.", "single points in HSE06, then DD-PBE0, with the search for lower states, in our DFT code, 2 runs (105 atoms): 46 to 50 s each on one H100.", "relaxations of the film with the guest taken out, in r²SCAN at the searches' cutoff, in our DFT code, 2 runs (104 atoms): 136 to 284 s each on 4 vCPUs (AMD EPYC 9755).", "relaxations at each charge, in r²SCAN at the searches' cutoff, in our DFT code: 1 s on 4 vCPUs (AMD EPYC 9755).", "single points in r²SCAN, with the search for lower states, in our DFT code (104 atoms): 235 s on 8 vCPUs (AMD EPYC 9755).", "the free atom in r²SCAN, in our DFT code (1 atoms): 24 s on 8 vCPUs (AMD EPYC).", "the free atom in r²SCAN+rVV10, in our DFT code (1 atoms): 31 s on 8 vCPUs (AMD EPYC).", "the free atom in PBEsol, in our DFT code (1 atoms): 10 s on 8 vCPUs (AMD EPYC).", "the free atom in HSE06, in our DFT code (1 atoms): 27 s on 8 vCPUs (AMD EPYC).", "the free atom in DD-PBE0, in our DFT code (1 atoms): 39 s on 8 vCPUs (AMD EPYC 9755).", "the guest's own crystal, relaxed in r²SCAN, in our DFT code (1 atoms): 12 s on 8 vCPUs (AMD EPYC).", "the guest's own crystal, relaxed in r²SCAN+rVV10, in our DFT code (1 atoms): 15 s on 8 vCPUs (AMD EPYC).", "the guest's own crystal, relaxed in PBEsol, in our DFT code (1 atoms): 9 s on 8 vCPUs (AMD EPYC)."]}